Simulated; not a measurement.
{"formula": "KNa4H5", "space_group": "C2/m", "property": "electric field gradients and quadrupole couplings", "method": {"name": "r²SCAN", "program": "dft", "known_error": "In our tests on 74 crystals, 83 quadrupole couplings of various elements lay typically 10% from the measured ones, and within 25% four times in five, though small ones can be far off."}, "notes": ["The gradients are for atoms at rest. Vzz is the tensor's principal value of largest size. A coupling is the size of eQVzz/h, for the isotope's tabulated quadrupole moment Q (Stone, IAEA, INDC(NDS)-0833, 2021). A site's number counts its element's sites in the structure's order.", "Our tests had no ²H.", "The remaining notes are on the crystal's structure and ground state.", "The gap in r²SCAN is typically 20 to 30% too narrow, by our tests."], "caution": "Some of these results are doubtful; see the notes after them.", "structure": {"cell": {"a": 11.671, "b": 3.496, "c": 8.732, "beta": 119.1}, "sites": [["K", "2a", 0, 0, 0], ["Na", "4i", 0.192, 0, 0.788], ["Na", "4i", 0.3974, 0, 0.5889], ["H", "2c", 0, 0, 0.5], ["H", "4i", 0.2079, 0, 0.3153], ["H", "4i", 0.3925, 0, 0.1213]], "relaxed_in": "r²SCAN", "starting_structure": "a calculated one from the Alexandria database"}, "values": {"sites": {"K": {"Vzz_1e21_V_per_m2": 1.68, "asymmetry": 0.66, "isotope": "39K", "quadrupole_coupling_size_MHz": 2.45, "highest_NQR_line_MHz": 1.31}, "Na1": {"Vzz_1e21_V_per_m2": 0.61, "asymmetry": 0.57, "Vzz_axis": "at 79° to the line to its nearest atom, an H", "isotope": "23Na", "quadrupole_coupling_size_MHz": 1.54, "highest_NQR_line_MHz": 0.81}, "Na2": {"Vzz_1e21_V_per_m2": -0.3, "asymmetry": 0.43, "Vzz_axis": "at 27° to the line to its nearest atom, an H", "isotope": "23Na", "quadrupole_coupling_size_MHz": 0.766, "highest_NQR_line_MHz": 0.394}, "H1": {"Vzz_1e21_V_per_m2": 0.011, "asymmetry": 0.91, "isotope": "2H", "quadrupole_coupling_size_MHz": 0.0008, "highest_NQR_line_MHz": 0.0008}, "H2": {"Vzz_1e21_V_per_m2": 0.052, "asymmetry": 0.11, "isotope": "2H", "quadrupole_coupling_size_MHz": 0.0036, "highest_NQR_line_MHz": 0.0028}, "H3": {"Vzz_1e21_V_per_m2": -0.084, "asymmetry": 0.04, "isotope": "2H", "quadrupole_coupling_size_MHz": 0.0058, "highest_NQR_line_MHz": 0.0044}}}, "ground_state": {"method": "r²SCAN", "program": "dft", "energy_above_hull_meV_per_atom": 26, "magnetic_order": "none"}, "notes_on_the_results": {"notes": ["Where the asymmetry is near 1, Vzz's sign and axis say little."]}, "run_times": {"this_property": ["r²SCAN single point with electric field gradients (10 atoms, 288 k-points): 11 s on 4 vCPUs (Intel Xeon)."]}}